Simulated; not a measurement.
{"formula": "CaN2", "space_group": "I4/mmm", "property": "effective masses", "method": {"name": "HSE06 without spin–orbit coupling or phonons, as the bare bands' conductivity masses, averaged over each edge's carriers at 300 K", "program": "dft"}, "notes": ["The masses are averaged over any magnetic domains, with the moments held in their order, which a real crystal may have lost at 300 K.", "Holes at 300 K, from the DFT code's levels in HSE06, without spin–orbit coupling, which isn't set up here for magnets. The sums are on a k-mesh of 10,800 points, which is filled where there are carriers. HSE06's levels were found at 126 distinct points, and give a gap of 0.84 eV."], "caution": "Some of these results are doubtful; see the notes after them.", "values": {"electron_mass_mₑ": 0.41, "electron_mass_in_the_lightest_direction_mₑ": 0.18, "electron_mass_in_the_heaviest_direction_mₑ": 1.2, "electron_density_of_states_mass_mₑ": 1.0, "effective_density_of_conduction_states_at_300_K_per_cm3": 2.5e+19, "hole_mass_mₑ": 1.1, "hole_mass_in_the_lightest_direction_mₑ": 1.0, "hole_mass_in_the_heaviest_direction_mₑ": 1.5, "hole_density_of_states_mass_mₑ": 2.2, "effective_density_of_valence_states_at_300_K_per_cm3": 8.3e+19}, "structure": {"cell": {"a": 3.603, "c": 5.96}, "sites": [["Ca", "2a", 0, 0, 0], ["N", "4e", 0, 0, 0.3943]], "relaxed_in": "r²SCAN", "starting_structure": "a calculated one from the Materials Project"}, "ground_state": {"method": "r²SCAN", "program": "dft", "energy_above_hull_meV_per_atom": 0, "magnetic_order": "antiferromagnetic"}, "notes_on_the_results": {"notes": ["Electrons at 300 K, from the DFT code's levels in HSE06, without spin–orbit coupling, which isn't set up here for magnets. The sums are on a k-mesh of 26,656 points, which is filled where there are carriers. HSE06's levels were found at 67 distinct points, and give a gap of 0.84 eV.", "Over all their valleys, the conductivity mass is 1.19 mₑ in the ab plane and 0.18 along c, with a harmonic mean of 0.41. The density-of-states mass is 1.00 mₑ, and so the complexity factor is 3.8, which is that mass over the conductivity mass's harmonic mean in all three directions, both unrounded, to the power 3/2. Somewhere among the calculated states within 0.1 eV of the edge, the band meets the next of its spin.", "The magnetic cell is twice as large as the crystal's primitive cell. That folds the bands, so the next band can be the same one, brought from another wavevector.", "Over all their valleys, the conductivity mass is 1.00 mₑ in the ab plane and 1.50 along c, with a harmonic mean of 1.12. The density-of-states mass is 2.22 mₑ, and so the complexity factor is 2.8, which is that mass over the conductivity mass's harmonic mean in all three directions, both unrounded, to the power 3/2. Among the calculated states within 0.1 eV of the edge, the next band of its spin lies at least 0.57 eV lower at the same wavevector.", "The remaining notes are on the crystal's structure and ground state.", "Only some starts reach its moments, and DFT often gives such a metal moments that the real one lacks, so this one's may not be real.", "The ground state's bands, in r²SCAN, touch or overlap only slightly, and that functional can close a real gap."], "on_the_method": {"known_error": "We have no test on magnets or on so narrow a gap, and in our tests on 15 crystals without moments and with gaps over 1 eV, HSE06's electron masses were typically 10% from the measured ones, while holes' are less sure."}}, "run_times": {"this_property": ["HSE06 single point with band energies, 21 runs (6 atoms, 216 k-points, spin-polarised): from 78 s (bands at 3 k-points) to 7.1 min (bands at 22 k-points) on 16 vCPUs, summing to 59 min."]}}